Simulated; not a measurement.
{"formula": "Zr2NbZn6", "space_group": "P6/mmm", "property": "optical response and colour of a metal", "method": {"name": "r²SCAN", "program": "dft", "known_error": "In our tests on 21 metals, its reflectance near 633 nm missed the measured one by 4 percentage points in the median, but by 19 to 28 in copper, TiN and AuAl₂, and in an earlier test by 38 in VN."}, "notes": ["The spectrum is that of independent particles, without local fields or spin–orbit coupling. The free electrons' damping isn't calculated, but taken as 0.1 eV. The transitions between bands are smeared by 0.1 eV, and their lifetimes, which would smooth peaks and dips, are left out.", "A reflectance is a flat surface's at normal incidence, and the colour is that of its mirror reflection in daylight. They and ε are means over polarisations. The film is free-standing and has that mean ε, and the sunlight is AM1.5G. The sphere is far smaller than the wavelength, and a value for a range is a mean over photon energy.", "The lowest plasmon is taken as the first energy at which ε₁ rises through zero with an ε₂ under 2, or under 5 if that zero is sharp. The strongest peak of energy loss can lie far higher. Over 8 eV ε₁ often grazes zero, so the plasmon can be many eV wide, and another zero could have counted. Its energy hasn't been tested against measurement."], "values": {"unscreened_plasma_energy_of_free_electrons_eV": 3.44, "least_unscreened_plasma_energy_over_polarisations_eV": 2.9, "polarisation_of_plasmon_and_onset": "along c", "lowest_plasmon_eV": 15.77, "interband_onset_eV": null, "reflectance_percent": {"450 nm": 45, "550 nm": 51, "633 nm": 52, "650 nm": 53}, "permittivity_at_633_nm": {"ε1": 2.4, "ε2": 20}, "interband_ε2": {"0.5 eV": 34, "0.75 eV": 28, "1 eV": 24, "1.25 eV": 21, "1.5 eV": 26, "2 eV": 19, "3 eV": 11, "5 eV": 12}, "colour_CIELAB": {"L*": 77, "a*": 0, "b*": 6, "C*": 6}, "sunlight_absorbed_by_an_opaque_piece_percent": 47, "daylight_through_a_10_nm_film_percent": 26, "width_of_hyperbolic_range_eV": 0.0, "absorption_of_a_small_sphere_in_water_um2_per_um3": {"400 to 700 nm": 17, "700 to 1350 nm": 5.1}, "mean_interband_ε2_from_800_to_2500_nm": 26}, "structure": {"cell": {"a": 7.388, "c": 3.118}, "sites": [["Zr", "2c", "1/3", "2/3", 0], ["Nb", "1a", 0, 0, 0], ["Zn", "6k", 0.3297, 0, 0.5]], "relaxed_in": "r²SCAN", "starting_structure": "a calculated one from the Alexandria database"}, "ground_state": {"method": "r²SCAN", "program": "dft", "energy_above_hull_meV_per_atom": 78, "magnetic_order": "none"}, "notes_on_the_results": {"notes": ["The free electrons' plasma energy is 3.44 eV (2.9 across c and 4.3 along c). The plasmon is given for light polarised along c, where the crystal conducts best. That polarisation's ε₁ first rises through zero at 1.22 eV, but with an ε₂ of 25 that is too damped to count as a plasmon. The lowest zero that is sharp, or has little loss, is the plasmon at 15.77 eV.", "Up to 8 eV, the mean ε₂ of the transitions between bands has local peaks of 18 at 4.7 eV and 12 at 6.0 eV. For light polarised along c, the ε₂ of the transitions between bands is already over 1 at 0.3 eV, the lowest energy that is looked at, so no onset is given. A clear window, in which it stays under 1 just above the plasmon, is looked for only where the plasmon lies under 5 eV.", "At 633 nm, by axis, ε is 5.2 + 21i across c and −3.4 + 18i along c. Depending on the polarisation, it reflects 51% across c and 56% along c, a contrast of 5 points.", "Between 0.5 and 5 eV, a small sphere of it in water absorbs with its most prominent peak at 3.52 eV, where its cross-section for each volume is 30 μm² per μm³ and ε is 2.0 + 8.8i for the polarisation that absorbs most. By 5 eV that cross-section has risen further, to 44. The sphere's plasmon needs ε₁ near −3.5 and a small ε₂.", "From 1.48 eV to 3.07 eV, ε₁ is negative for one polarisation and positive for another, and that is the widest of several such stretches. But to count as hyperbolic it has to be larger in size than ε₂ in both, and no such range is 0.05 eV wide. Within that stretch it comes nearest at 1.76 eV, where ε is 6.3 + 21i across c and −6.1 + 22i along c."]}, "run_times": {"this_property": ["r²SCAN single point with independent-particle optics (9 atoms, 504 k-points, 117 bands, k·p interpolation between the k-points): 1.7 min on 4 vCPUs (AMD EPYC)."]}}